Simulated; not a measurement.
{"formula": "La2ZrPt4Ga3", "space_group": "P-4m2", "property": "plasma frequency and Fermi velocity", "method": {"name": "r²SCAN", "program": "The DFT code and BoltzTraP2 26.3.1", "known_error": "In our tests on 28 metals, its plasma frequencies missed the measured ones by 13% in the median and were mostly too high, most of all in the magnets Fe and FeSn, at 1.7 and 2.6 times the measured."}, "notes": ["BoltzTraP2 interpolated the bands from 654 irreducible k-points. The sums over the Fermi surface are at 300 K, without spin–orbit coupling. The plasma frequency is Drude's, unscreened. All electrons are taken to have one mean free path λ, which isn't calculated. Correlations that make electrons heavier are left out."], "structure": {"cell": {"a": 4.301, "c": 10.97}, "sites": [["La", "2g", 0, 0.5, 0.2653], ["Zr", "1a", 0, 0, 0], ["Pt", "1c", 0.5, 0.5, 0.5], ["Pt", "1d", 0, 0, 0.5], ["Pt", "2g", 0, 0.5, 0.8528], ["Ga", "1b", 0.5, 0.5, 0], ["Ga", "2g", 0, 0.5, 0.6229]], "relaxed_in": "r²SCAN", "starting_structure": "a calculated one from the Alexandria database"}, "values": {"plasma_frequency_eV": 3.49, "rms_fermi_velocity_1e5_m_per_s": 3.76, "resistivity_times_mean_free_path_1e-16_ohm_m2": 16.2, "lowest_plasma_frequency_eV": 1.48, "highest_plasma_frequency_eV": 4.14, "resistivity_times_mean_free_path_along_best_axis_1e-16_ohm_m2": 11.4, "resistivity_times_mean_free_path_along_worst_axis_1e-16_ohm_m2": 96.8}, "ground_state": {"method": "r²SCAN", "program": "dft", "energy_above_hull_meV_per_atom": 56, "magnetic_order": "none"}, "notes_on_the_results": {"notes": ["The plasma frequency is 4.14 eV in the ab plane and 1.48 along c, with a root mean square of 3.49. On their own k-mesh, these sums have 0.67 states per eV and atom at the Fermi level.", "The resistivity times λ is 11.4 × 10⁻¹⁶ Ω m² in the ab plane and 96.8 along c, with a harmonic mean of 16.2."]}, "run_times": {"this_property": ["r²SCAN single point with band energies (10 atoms, 256 k-points, bands at 50 k-points): 39 s on 4 vCPUs (AMD EPYC).", "r²SCAN single point with band energies, 6 runs (10 atoms, 256 k-points): from 13 s (bands at 105 k-points) to 37 s (bands at 320 k-points) on 16 vCPUs (AMD EPYC), summing to 2.8 min.", "BoltzTraP2, band interpolation and Boltzmann transport, 4 runs (10 atoms): from 3 s (7 bands, 50 irreducible k-points) to 7 s (8 bands, 654 irreducible k-points) on 4 vCPUs (AMD EPYC), summing to 18 s.", "Together these used 49 vCPU-minutes."]}}